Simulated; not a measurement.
{"formula": "Mg2Cu3P", "space_group": "P6_3/mmc", "property": "electric field gradients and quadrupole couplings", "method": {"name": "r²SCAN", "program": "dft", "known_error": "In our tests on 74 crystals, 83 quadrupole couplings of various elements lay typically 10% from the measured ones, and within 25% four times in five, though small ones can be far off."}, "notes": ["The gradients are for atoms at rest. Vzz is the tensor's principal value of largest size. A coupling is the size of eQVzz/h, for the isotope's tabulated quadrupole moment Q (Stone, IAEA, INDC(NDS)-0833, 2021)."], "caution": "Some of these results are doubtful; see the notes after them.", "values": {"sites": {"Mg": {"Vzz_1e21_V_per_m2": -1.4, "asymmetry": 0.0, "isotope": "25Mg", "quadrupole_coupling_size_MHz": 6.74, "highest_NQR_line_MHz": 2.02}, "Cu": {"Vzz_1e21_V_per_m2": -2.43, "asymmetry": 0.91, "Vzz_axis": "at right angles to c", "isotope": "63Cu", "quadrupole_coupling_size_MHz": 12.9, "highest_NQR_line_MHz": 7.3}, "P": {"Vzz_1e21_V_per_m2": 0.01}}}, "structure": {"cell": {"a": 4.979, "c": 7.728}, "sites": [["Mg", "4f", "1/3", "2/3", 0.0632], ["Cu", "6h", 0.8308, 0.6616, 0.25], ["P", "2a", 0, 0, 0]], "relaxed_in": "r²SCAN", "starting_structure": "a calculated one from the Alexandria database"}, "ground_state": {"method": "r²SCAN", "program": "dft", "energy_above_hull_meV_per_atom": 118, "magnetic_order": "none"}, "notes_on_the_results": {"notes": ["By Löwdin's projections, Cu's d orbitals hold 9.79 electrons, and dxy + dx²−y² − (dxz + dyz)/2 − dz² is +0.01, with z along the axis of Vzz. These counts move charge from anions to cations, so they compare only between sites with like neighbours, and to about 0.03 electron. A positive imbalance makes Vzz more positive, but uneven p orbitals, which aren't counted, often outweigh it.", "At Mg and P, a coarser mesh of k-points may change the gradient by up to a quarter, or by 0.04 × 10²¹ V/m² where it is small.", "At P the asymmetry comes out as 0.00. Only Vzz is given as a value, and it shows only that the gradient is near zero, since in a metal so small a one may be mostly the k-mesh's noise.", "Where the asymmetry is near 1, Vzz's sign and axis say little."]}, "run_times": {"this_property": ["r²SCAN single point with electric field gradients (12 atoms, 1,521 k-points): 12 s on 16 vCPUs (Intel Xeon).", "r²SCAN single point with electric field gradients (12 atoms, 700 k-points): 27 s on 4 vCPUs (Intel Xeon).", "r²SCAN single point (12 atoms, 700 k-points): 38 s on 4 vCPUs (Intel Xeon).", "Together these used 7.5 vCPU-minutes."]}}